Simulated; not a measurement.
{"formula": "NbPt3", "space_group": "Pmmn", "property": "core-level shift in X-ray photoemission", "of": {"line": "Pt 4f", "reference": "platinum, in space group 225"}, "method": {"name": "r²SCAN without spin–orbit coupling, with a core electron lifted to the Fermi level on one atom in a supercell of 32 atoms, and the valence electrons relaxed (ΔSCF). Our own script subtracts the reference crystal's result", "program": "VASP 6.6.1", "known_error": "In our tests on 43 lines of metals it missed the measured shifts by 0.3 eV on average, and Pd's and Pt's in intermetallics were about 0.6 too high."}, "notes": ["The sites of Pt are numbered as the structure lists them, and a value without a site is the mean over its atoms.", "A positive shift is a higher binding energy than the reference's. The initial-state part is from the level's depth in the ground state, and the screening part is positive where the hole is screened less well than in the reference. Satellites, vibrations and surfaces are left out.", "The level's depth is from the crystal's own cell, and the screening part from two runs of the supercell with the same settings, with the hole and without. There the hole's atom is a species of its own, and the others may have softer PAW files.", "The reference was calculated at its measured structure."], "structure": {"origin_choice": 2, "cell": {"a": 4.59, "b": 5.566, "c": 4.899}, "sites": [["Nb", "2a", 0.25, 0.25, 0.1582], ["Pt", "2b", 0.25, 0.75, 0.1592], ["Pt", "4e", 0.25, 0.5001, 0.665]], "relaxed_in": "r²SCAN", "starting_structure": "a calculated one from the Materials Project"}, "values": {"binding_energy_from_the_fermi_level_eV": 71.69, "binding_energy_shift_eV": 0.62, "initial_state_part_eV": 0.21, "screening_part_eV": 0.41, "binding_energy_from_the_fermi_level_by_site_eV": {"Pt1": 71.59, "Pt2": 71.73}, "binding_energy_shift_by_site_eV": {"Pt1": 0.52, "Pt2": 0.66}, "initial_state_part_by_site_eV": {"Pt1": 0.12, "Pt2": 0.26}, "screening_part_by_site_eV": {"Pt1": 0.41, "Pt2": 0.41}, "counted_from": "the Fermi level", "reference_counted_from": "the Fermi level"}, "ground_state": {"method": "r²SCAN", "program": "our DFT code", "energy_above_hull_meV_per_atom": 0, "magnetic_order": "none"}, "run_times": {"this_property": ["VASP, r²SCAN ground state with its core levels, 2 runs: 17 s (1 atom, 24×24×24 k-mesh) and 2.5 min (8 atoms, 720 k-points) on 16 vCPUs (AMD EPYC).", "VASP, r²SCAN ΔSCF core-level binding energy from a ground state and a core-hole run, 3 runs: from 4.8 min (27 atoms, 4×4×4 k-mesh) to 16 min (32 atoms, 72 k-points) on 16 vCPUs (AMD EPYC), summing to 34 min.", "Together these used 9.8 vCPU-hours.", "Its runs, timed or not, include those on its reference."]}}